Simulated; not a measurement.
{"fragment": "CH3C(C)CCH", "formula": "C5H4", "face": "Ru(0001)", "about": "Part of a network of reactions for the thermal atomic layer deposition of Ru on itself. The slab was cut from the crystal at rev-vdW-DF2's lattice (a = 2.711, c = 4.276 Å), and is 6.4 Å thick, with its lowest 50% of atoms held. In rev-vdW-DF2's tests of this slab with Cl, CO and an adatom, a finer k-mesh than the energies' moved an energy of adsorption by up to 0.01 eV (0.5%), a wider cell (where the site was the same) by 0.01 eV (0.6%), and more held layers by 0.07 eV (3.3%), where the percentages are of those energies' mean size.", "method": "Plane-wave PAW DFT. rev-vdW-DF2 made the structures and vibrations, from starts that learned potentials proposed, and r²SCAN+rVV10, optB88-vdW and RPBE are single points on those structures. optB88-vdW is close kin to rev-vdW-DF2, so their agreement shows little, and RPBE has no dispersion, so it binds large fragments too weakly. A star marks what is adsorbed. Each fragment is alone in its cell on a clean face, where a film that grows is crowded and rough. Energies are electronic, with no zero-point energy unless they say so. The slab is Ru64, with its lowest 32 atoms held, in a cell of 1.02 nm² by 25 Å, with a dipole correction. Its k-mesh is 2×2 shifted for structures and 3×3 shifted for energies, which are extrapolated from a Gaussian smearing of 0.2 eV. Each energy had a search for lower electronic states. rev-vdW-DF2's also tested for a magnet, and the other methods have spin only where it found one. Free molecules and solids were relaxed in rev-vdW-DF2 too, in cells and meshes of their own, and each method has one cutoff for them and the slab. Atoms count as bonded within 1.22 times the sum of their covalent radii plus 0.1 Å, and hollows of different stacking aren't told apart. Wavenumbers are with the slab held still, so by the reduced mass the stretch of a bond to one of its atoms is too low, by up to about half where that atom is much the lighter.", "search": "The learned potential PET-MAD relaxed 64 starts, which were made by docking it at random sites. It then tried 32 changes to the lowest. Another learned potential relaxed 96 more starts. DFT relaxed 2 of the proposed structures.", "known_errors": ["Against 9 binding energies of H, O and small molecules on Ru, Rh and Ir, derived from measurements, the mean absolute error was 0.33 eV (29% of the mean size) in rev-vdW-DF2, 0.49 (43%) in r²SCAN+rVV10, 0.33 (29%) in optB88-vdW and 0.29 (25%) in RPBE. In rev-vdW-DF2, all of them were too strong. RPBE's error is mostly that of NH₃ and two alkanes, which it binds too weakly or not at all. In rev-vdW-DF2, 7 differences between them of over 0.2 eV (0.61 on average) were 25% off, and 100% had the right sign. So rev-vdW-DF2 missed our pass mark (0.2 eV and 25%, with differences under 50% off and 85% right in sign). Trends between faces are barely tested. No measured case had a halogen, a precursor or a large ligand, or was on Mo or a compound.", "A random 75 early fragments were searched again, about three times as hard and from another seed. In rev-vdW-DF2 that found a state over 0.1 eV lower (3% of a mean formation energy) in 6 of them, by at most 0.8 eV. The larger ones among them had had about 50 to 65 starts on PET-MAD, where later ones have 112."], "formation_energy_eV": {"reaction": "5 CH4(g) → CH3C(C)CCH* + 8 H2(g)", "rev-vdW-DF2": 4.01, "r²SCAN+rVV10": 4.49, "optB88-vdW": 4.19, "RPBE": 5.73, "range": "1.72 eV, 37% of their mean size (0.48 eV without RPBE)", "signs": "agree"}, "in_rev-vdW-DF2": {"bonded": "C to 3 Ru; C to 1 Ru; C to 2 Ru (×2)", "bonds_to_the_slab_Å": {"C1–Ru(s)": [2.01, 2.01, 2.09], "C2–Ru(s)": [2.23], "C7–Ru(s)": [2.08, 2.18], "C8–Ru(s)": [2.07, 2.25]}, "own_bonds_Å": {"C1–C2": 1.45, "C2–C3": 1.5, "C3–H4": 1.1, "C3–H5": 1.1, "C3–H6": 1.1, "C2–C7": 1.43, "C7–C8": 1.39, "C8–H9": 1.09}, "bader_charge_e": -0.92, "bader_charges_e": {"C1": -0.51, "C2": -0.01, "C3": 0.04, "H4": 0.03, "H5": 0.02, "H6": 0.03, "C7": -0.31, "C8": -0.29, "H9": 0.08}, "work_function_eV": {"clean": 5.3, "with_it": 4.68}, "d_band_centre_of_the_bonded_atoms_when_clean_eV": -1.46, "largest_move_of_a_slab_atom_Å": 0.14, "wavenumbers_cm-1": "110 149 162 253 272 291 384 435 490 510 575 615 707 777 952 992 1003 1117 1243 1347 1419 1423 1469 2933 2994 3024 3043", "poses_and_their_eV_above_it_on_the_structures_mesh": [["C to 3 Ru; C to 1 Ru; C to 2 Ru (×2)", 0.0], ["C to 3 Ru; C to 1 Ru; C to 2 Ru (×2)", 0.33]], "structure_Å": "C1 0.00 0.00 1.26; C2 -0.27 1.11 2.16; C3 0.56 1.47 3.35; H4 0.12 1.01 4.26; H5 0.58 2.56 3.50; H6 1.58 1.09 3.24; C7 -1.35 1.91 1.67; C8 -2.10 3.07 1.74; H9 -2.67 3.42 2.61; Ru(s) -1.41 -0.77 0.06; Ru(s) 0.07 1.69 0.04; Ru(s) 1.46 -0.74 0.10; Ru(s) -2.69 1.64 0.10; Ru(s) -1.35 4.03 0.07"}, "run_times": ["a search for a fragment's poses with the learned potential PET-MAD (73 atoms): 189 s on 16 vCPUs (AMD EPYC).", "relaxations with a learned potential, and not DFT (73 atoms): 19 s on one shared H100.", "rev-vdW-DF2 relaxation of a slab, 3 runs (64 to 73 atoms): 29 to 77 s each on 16 vCPUs (AMD EPYC).", "rev-vdW-DF2 single point on a slab, with a search for lower electronic states, 3 runs (64 to 73 atoms): 18 to 319 s each on 16 vCPUs (AMD EPYC).", "r²SCAN+rVV10 single point on a slab, with a search for lower electronic states, 2 runs (64 to 73 atoms): 115 to 126 s each on 16 vCPUs (AMD EPYC).", "optB88-vdW single point on a slab, with a search for lower electronic states, 2 runs (64 to 73 atoms): 35 to 46 s each on 16 vCPUs (AMD EPYC).", "RPBE single point on a slab, with a search for lower electronic states, 2 runs (64 to 73 atoms): 31 to 55 s each on 16 vCPUs (AMD EPYC).", "rev-vdW-DF2 force constants of an adsorbate by finite differences in the DFT code, 2 runs (73 atoms): 286 to 392 s each on 16 vCPUs (AMD EPYC)."]}